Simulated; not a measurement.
{"formula": "Mg2InSbO6", "space_group": "R3", "property": "electronic permittivity and Born charges", "method": {"name": "HSE06 perturbation theory, with the ions held, on the structure from r²SCAN", "program": "dft", "known_error": "In our tests of HSE06 on 19 crystals without moments, the electronic permittivity was typically 2% from the measured one, and at worst 35% too low."}, "notes": ["The indices and the reflectance, at normal incidence, hold well below the gap and above the vibrations, and the polarisability is by Clausius and Mossotti's relation. A single permittivity is a mean over directions, and the single index and the reflectance follow from the mean electronic permittivity. The principal indices are listed lowest first, and the birefringence is their spread.", "Tensors have x along a and y in the plane of a and b, and a Born tensor is that of the atom at its site's listed position, with a row for each direction of the field. An element's sites are numbered in the structure's order.", "The structure's stability wasn't tested in HSE06.", "The values leave out spin–orbit coupling.", "The remaining notes are on the crystal's structure and ground state.", "The gap in r²SCAN is typically 20 to 30% too narrow, by our tests."], "caution": "Some of these results are doubtful; see the notes after them.", "values": {"electronic_permittivity": 3.57, "refractive_index": 1.89, "principal_refractive_indices": [1.885, 1.893, 1.893], "birefringence": 0.008, "reflectance_below_the_gap": 0.095, "electronic_polarisability_Å3_per_formula_unit": 12.4, "electronic_permittivity_tensor": [[3.58, 0, 0], [0, 3.58, 0], [0, 0, 3.55]], "born_charges_e": [{"site": "Mg1", "mean": 2.04, "tensor": [[2.16, -0.13, 0], [0.13, 2.16, 0], [0, 0, 1.79]]}, {"site": "Mg2", "mean": 2.11, "tensor": [[2.07, 0.19, 0], [-0.19, 2.07, 0], [0, 0, 2.19]]}, {"site": "In", "mean": 3.51, "tensor": [[3.47, -0.4, 0], [0.4, 3.47, 0], [0, 0, 3.6]]}, {"site": "Sb", "mean": 4.65, "tensor": [[4.63, 0.53, 0], [-0.53, 4.63, 0], [0, 0, 4.7]]}, {"site": "O1", "mean": -2.04, "tensor": [[-1.83, 0.08, -0.04], [0.18, -2.25, -0.52], [-0.09, -0.51, -2.05]]}, {"site": "O2", "mean": -2.06, "tensor": [[-1.84, 0.05, 0.2], [0.09, -2.29, -0.48], [0.27, -0.57, -2.05]]}]}, "structure": {"cell": {"a": 5.248, "c": 14.098}, "sites": [["Mg", "3a", 0, 0, 0], ["Mg", "3a", 0, 0, 0.4945], ["In", "3a", 0, 0, 0.2109], ["Sb", "3a", 0, 0, 0.7011], ["O", "9b", 0.0105, 0.7154, 0.6064], ["O", "9b", 0.0281, 0.345, 0.7673]], "relaxed_in": "r²SCAN", "starting_structure": "a calculated one, made by putting other elements into a structure from the Materials Project or the Crystallography Open Database and relaxing it with the learned potential PET-OMat"}, "ground_state": {"method": "r²SCAN", "program": "dft", "energy_above_hull_meV_per_atom": 0, "magnetic_order": "none"}, "notes_on_the_results": {"notes": ["Those differ slightly, which adds to the error of any difference between the runs, and can by itself fail a check.", "The field's first k-mesh was too coarse, so HSE06's response is from a finer one."]}, "run_times": {"this_property": ["HSE06 single point (10 atoms, 25 k-points): 7 s on 16 vCPUs (AMD EPYC).", "HSE06 DFPT permittivity and Born charges with their ground state (10 atoms, 25 k-points): 90 s on 16 vCPUs (AMD EPYC).", "HSE06 DFPT permittivity and Born charges with their ground state (10 atoms, 98 k-points, further k-points of its own for the field's response): 49 s on 16 vCPUs (AMD EPYC).", "Together these used 39 vCPU-minutes."]}}